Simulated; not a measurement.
{"formula": "C12H20N2NiO12", "space_group": "P-1", "property": "magnetic ground state among collinear orders", "method": {"name": "r²SCAN+U+rVV10 (U = 2.4 eV on Ni)", "program": "dft", "known_error": "On oxides and halides with a U in our tests, it told rightly whether a magnet has a net moment or is an antiferromagnet in 158 of 184, missed measured ordered moments by 0.3 μB on average, and gave an order to 10 of 11 that really have none. Its competing phases and elements may have used any of our builds. Put on one zero, their energies agreed within 0.13 meV per atom in nine of ten, but about one magnetic run in fifty ended in another state."}, "notes": ["The moments are spins alone, and a site's is that within a sphere whose radius is about 0.4 of its atom's shortest bond.", "In our tests on oxides of divalent Mn or Ni, the gap in r²SCAN with a U was mostly too narrow, by up to 1.8 eV."], "caution": "Some of these results are doubtful; see the notes after them.", "values": {"magnetic_order": "ferromagnetic", "kind_of_order_is_decided_in_this_method": false, "net_moment_μB_per_formula_unit": 2.0, "magnetisation_T": 0.059, "site_moments_μB": {"Ni": 1.74}}, "structure": {"cell": {"a": 6.245, "b": 6.957, "c": 10.613, "alpha": 101.79, "beta": 96.65, "gamma": 116.63}, "sites": [["N", "2i", 0.1595, 0.7435, 0.2699], ["H", "2i", 0.0205, 0.1699, 0.5963], ["H", "2i", 0.0487, 0.7539, 0.1946], ["H", "2i", 0.1332, 0.1737, 0.2517], ["H", "2i", 0.2481, 0.8227, 0.8627], ["H", "2i", 0.2527, 0.407, 1.0039], ["H", "2i", 0.2768, 0.7969, 1.0107], ["H", "2i", 0.3507, 0.2827, 0.9043], ["H", "2i", 0.3829, 0.1818, 0.2195], ["H", "2i", 0.3933, 0.389, 0.679], ["H", "2i", 0.4591, 0.3183, 0.4518], ["Ni", "1a", 0, 0, 0], ["C", "2i", 0.1163, 0.7775, 0.3915], ["C", "2i", 0.1951, 0.7954, 0.6283], ["C", "2i", 0.2485, 0.7553, 0.4947], ["C", "2i", 0.3359, 0.6883, 0.2388], ["C", "2i", 0.4308, 0.6972, 0.4683], ["C", "2i", 0.4726, 0.6624, 0.3437], ["O", "2i", 0.0277, 0.8467, 0.6386], ["O", "2i", 0.1989, 0.2727, 0.9292], ["O", "2i", 0.2038, 0.8506, 0.9495], ["O", "2i", 0.2284, 0.1762, 0.1824], ["O", "2i", 0.3213, 0.7747, 0.722], ["O", "2i", 0.3664, 0.668, 0.1215]], "relaxed_in": "r²SCAN+U+rVV10 (U = 2.4 eV on Ni)", "starting_structure": "a measured one from the Crystallography Open Database"}, "ground_state": {"method": "r²SCAN+U+rVV10", "program": "dft", "energy_above_hull_meV_per_atom": 104}, "notes_on_the_results": {"notes": ["The lowest orders that were compared lie within 1 meV per magnetic atom of each other, so in this method the crystal would order only below about 10 K, if at all, unless other pairs of spins couple more strongly.", "The magnetic order is undecided, since the lowest states are too close to rank with confidence. One of them has opposed spins and no net moment, and the values are for another.", "This is the lowest state found from nine collinear starts. With the full k-points, and relaxed only where that promised a gain, the best other state, in which the share of Ni–Ni pairs that are opposed is none at 6.25 Å, all at 6.96 Å and none at 10.61 Å, lies within 0.1 meV per Ni of it."]}}